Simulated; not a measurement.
{"formula": "Cu2AsS3", "space_group": "Cc", "property": "electric field gradients and quadrupole couplings", "method": {"name": "r²SCAN", "program": "dft", "known_error": "In our tests on 74 crystals, 83 quadrupole couplings of various elements lay typically 10% from the measured ones, and within 25% four times in five, though small ones can be far off."}, "notes": ["The gradients are for atoms at rest. Vzz is the tensor's principal value of largest size. A coupling is the size of eQVzz/h, for the isotope's tabulated quadrupole moment Q (Stone, IAEA, INDC(NDS)-0833, 2021). A site's number counts its element's sites in the structure's order."], "caution": "Some of these results are doubtful; see the notes after them.", "values": {"sites": {"Cu1": {"Vzz_1e21_V_per_m2": 1.31, "asymmetry": 0.92, "Vzz_axis": "at 76° to its shortest bond (to S)", "isotope": "63Cu", "quadrupole_coupling_size_MHz": 7.0, "highest_NQR_line_MHz": 3.96}, "Cu2": {"Vzz_1e21_V_per_m2": 3.19, "asymmetry": 0.49, "Vzz_axis": "towards a neighbouring S", "isotope": "63Cu", "quadrupole_coupling_size_MHz": 17.0, "highest_NQR_line_MHz": 8.83}, "As": {"Vzz_1e21_V_per_m2": -11.8, "asymmetry": 0.21, "isotope": "75As", "quadrupole_coupling_size_MHz": 88.8, "highest_NQR_line_MHz": 44.7}, "S1": {"Vzz_1e21_V_per_m2": 14.2, "asymmetry": 0.39, "isotope": "33S", "quadrupole_coupling_size_MHz": 23.9, "highest_NQR_line_MHz": 12.2}, "S2": {"Vzz_1e21_V_per_m2": 12.1, "asymmetry": 0.28, "isotope": "33S", "quadrupole_coupling_size_MHz": 20.2, "highest_NQR_line_MHz": 10.2}, "S3": {"Vzz_1e21_V_per_m2": 9.27, "asymmetry": 0.46, "isotope": "33S", "quadrupole_coupling_size_MHz": 15.6, "highest_NQR_line_MHz": 8.05}}}, "structure": {"cell": {"a": 6.345, "b": 10.715, "c": 7.078, "beta": 111.11}, "sites": [["Cu", "4a", 0, 0.0615, 0], ["Cu", "4a", 0.0329, 0.2639, 0.5199], ["As", "4a", 0.009, 0.3743, 0.9821], ["S", "4a", 0.3748, 0.0526, 0.062], ["S", "4a", 0.3887, 0.3977, 0.1515], ["S", "4a", 0.4158, 0.2735, 0.6726]], "relaxed_in": "r²SCAN", "starting_structure": "a calculated one from the Alexandria database"}, "ground_state": {"method": "r²SCAN", "program": "dft", "energy_above_hull_meV_per_atom": 90, "magnetic_order": "none"}, "notes_on_the_results": {"notes": ["By Löwdin's projections, Cu1's d orbitals hold 9.70 electrons, and dxy + dx²−y² − (dxz + dyz)/2 − dz² is −0.02, with z along the axis of Vzz; Cu2's d orbitals hold 9.69 electrons, and dxy + dx²−y² − (dxz + dyz)/2 − dz² is +0.03, with z along the axis of Vzz. These counts move charge from anions to cations, so they compare only between sites with like neighbours, and to about 0.03 electron. A positive imbalance makes Vzz more positive, but uneven p orbitals, which aren't counted, often outweigh it.", "At As, S1, S2 and S3, a coarser mesh of k-points may change the gradient by up to a quarter, or by 0.04 × 10²¹ V/m² where it is small.", "Where the asymmetry is near 1, Vzz's sign and axis say little.", "The remaining notes are on the crystal's structure and ground state.", "Another structure of this formula, one from Alexandria in space group Cmc2_1, lies 18 meV per atom below the crystal."]}, "run_times": {"this_property": ["r²SCAN single point with electric field gradients, 2 runs (12 atoms): 28 s (448 k-points) and 48 s (900 k-points) on 16 vCPUs (AMD EPYC).", "r²SCAN single point (12 atoms, 448 k-points): 35 s on 16 vCPUs (AMD EPYC).", "Together these used 30 vCPU-minutes."]}}